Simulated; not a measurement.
{"step": "SiIOC(CH3)(CHC(CH3)(O))* → SiOC(CH3)(CHC(CH3)(O))* + I*", "face": "ScSi(010)", "about": "Part of a network of reactions for the thermal atomic layer deposition of ScSi on itself. The slab was cut from the crystal at rev-vdW-DF2's lattice (a = 3.975, b = 9.870, c = 3.658 Å), and is 7.6 Å thick, with its lowest 50% of atoms held and Sc and Si outermost. In rev-vdW-DF2 it had the lowest surface energy of 26 endings of 9 low-index faces that aren't polar, each in its smallest cell, at chemical potentials midway between those of the film's equilibria with its two neighbouring solids. In rev-vdW-DF2's tests of this slab with Cl, CO and an adatom, a finer k-mesh than the energies' moved an energy of adsorption by up to 0.01 eV (0.6%), a wider cell (where the site was the same) by 0.007 eV (0.3%), and more held layers by 0.02 eV (1.1%), where the percentages are of those energies' mean size. Its low work function can bring the program's warning of density in the vacuum, but 7.5 Å more vacuum moved the energies of HN(CH₃)₂, CH₃ and Br by at most 0.001 eV (0.1% of their binding).", "method": "Plane-wave PAW DFT in our DFT code. rev-vdW-DF2 made the structures and vibrations, from starts that learned potentials proposed, and r²SCAN+rVV10, optB88-vdW and RPBE are single points on those structures. optB88-vdW is close kin to rev-vdW-DF2, so their agreement shows little, and RPBE has no dispersion, so it binds large fragments too weakly. A star marks what is adsorbed. Each fragment is alone in its cell on a clean face, where a film that grows is crowded and rough. Energies are electronic, with no zero-point energy unless they say so. The slab is Sc44Si44, with its lowest 44 atoms held, in a cell of 1.60 nm² by 25 Å, with a dipole correction. Its k-mesh is 2×2 shifted for structures and 2×2 shifted for energies, which are extrapolated from a Gaussian smearing of 0.2 eV. Each energy had a search for lower electronic states. rev-vdW-DF2's also tested for a magnet, and the other methods have spin only where it found one. Wavenumbers are with the slab held still, so by the reduced mass the stretch of a bond to one of its atoms is too low, by up to about half where that atom is much the lighter. Reactants and products are each at their lowest found, and apart, from runs that aren't among those timed here. Atoms count as bonded within 1.22 times the sum of their covalent radii plus 0.1 Å, and hollows of different stacking aren't told apart.", "search": "The learned potential PET-MAD began 18 scans and 40 guesses with the bonds half made, and refined the lowest, which it also tried at 24 other places. Another learned potential climbed from 32 copies of the lowest tops. DFT tried 3 of the lowest paths, and a lower one may exist. Moves between sites and conformers are taken to be faster than the step. One calculator jumped between all these structures, which is the likely cause of any warning on its trajectory's energy.", "known_errors": ["Against 15 barriers of small molecules on Ru, Rh, Ir and NiAl, derived from measurements (three are those of functionals that match molecular beams, one of them RPBE), the mean absolute error was 0.41 eV (46% of the mean size) in rev-vdW-DF2, 0.50 (55%) in r²SCAN+rVV10, 0.35 (39%) in optB88-vdW and 0.16 (18%) in RPBE. On average rev-vdW-DF2 put the 7 from the gas 0.56 eV (77%) too low, the 5 splittings on the surface 0.29 eV (31%) too low and the 3 recombinations 0.28 eV (22%) too high. In rev-vdW-DF2, 29 differences between them of over 0.2 eV (0.87 on average) were 58% off, and 86% had the right sign. So rev-vdW-DF2 missed our pass mark (0.2 eV and 25%, with differences under 50% off and 85% right in sign). RPBE met it. Trends between faces are barely tested. No measured case had a halogen, a precursor or a large ligand, or was on Mo or a silicide.", "A random 162 steps were searched again on PET-MAD alone, about three times as hard and from another seed. In rev-vdW-DF2 its top was over 0.1 eV lower (about 14% of a typical barrier) in 24, and that much higher in 11. Only 10 of the lower ones were converged saddles that lead to the products, and those were at most 0.5 eV lower.", "As a test of the program alone, VASP made r²SCAN+rVV10 single points on the same structures for 1099 steps of smaller fragments without spin. Its barriers differed from our DFT code's by a mean 0.004 eV (0.6% of their mean size), and by at most 0.03."], "outcome": "The top is a saddle that was converged on DFT's forces, with a negative curvature along its mode. DFT relaxations from its two sides gave the structures before and after it. Those could stop at 0.05 eV/Å, so either may be a shelf and no true minimum.", "top_above_the_reactants_eV": {"rev-vdW-DF2": 0.06, "r²SCAN+rVV10": 0.08, "optB88-vdW": 0.06, "RPBE": 0.02, "range": "0.06 eV, of values near zero (0.02 eV without RPBE)"}, "reaction_energy_eV": {"rev-vdW-DF2": -0.9, "r²SCAN+rVV10": -1.0, "optB88-vdW": -0.91, "RPBE": -1.06, "range": "0.16 eV, 17% of their mean size (0.10 eV without RPBE)", "signs": "agree"}, "rates": {"about": "By transition-state theory, at kT/h over the highest in free energy of the top and the two sides, with no tunnelling, diffusion or count of equivalent paths. Where two fragments meet, a constant is per site, and is to be multiplied by both coverages. The adsorbate's atoms vibrate harmonically on a rigid slab, with imaginary modes and those under 50 cm⁻¹ raised to that, which understates the entropy of what is loosely bound.", "°C": [200, 300, 400], "forward": {"rev-vdW-DF2_zero_point_change_to_the_top_eV": -0.01, "rev-vdW-DF2_prefactor_over_the_top_at_300_°C_per_s": "2.0e+12", "log10_rate_constant_per_s": {"rev-vdW-DF2": [11.8, 11.9, 11.9], "r²SCAN+rVV10": [11.5, 11.7, 11.8], "optB88-vdW": [11.8, 11.9, 11.9], "RPBE": [12.2, 12.2, 12.2], "range": [0.7, 0.5, 0.4], "range_without_RPBE": [0.3, 0.2, 0.1]}}, "backward": {"rev-vdW-DF2_zero_point_change_to_the_top_eV": 0.0, "rev-vdW-DF2_prefactor_over_the_top_at_300_°C_per_s": "1.6e+12", "log10_rate_constant_per_s": {"rev-vdW-DF2": [2.1, 3.8, 5.1], "r²SCAN+rVV10": [0.7, 2.7, 4.1], "optB88-vdW": [2.0, 3.8, 5.0], "RPBE": [0.7, 2.7, 4.2], "range": [1.4, 1.1, 1.0], "range_without_RPBE": [1.4, 1.1, 1.0]}}}, "in_rev-vdW-DF2": {"apart": {"SiIOC(CH3)(CHC(CH3)(O))*": "C to 1 Sc (×2); O to 1 Sc (×2); C to 2 Sc; Si to 3 Sc and 1 Si; I to 1 Sc", "SiOC(CH3)(CHC(CH3)(O))*": "O to 1 Sc (×2); C to 1 Sc; C to 2 Sc; Si to 3 Sc and 1 Si", "I*": "I to 2 Sc"}, "along_the_path": {"before": {"eV_against_the_top_on_the_structures_mesh": -0.02, "parting_Si15–I16_Å": 2.81, "bonded": "O to 1 Sc (×2); C to 1 Sc; C to 2 Sc; Si to 3 Sc and 1 Si; I to 1 Sc"}, "top": {"eV_against_the_top_on_the_structures_mesh": 0.0, "parting_Si15–I16_Å": 3.16, "bonded": "C to 1 Sc (×2); O to 1 Sc (×2); C to 2 Sc; Si to 3 Sc and 1 Si; I to 1 Sc"}, "after": {"eV_against_the_top_on_the_structures_mesh": -0.6, "parting_Si15–I16_Å": 4.78, "bonded": "O to 1 Sc (×2); C to 1 Sc; C to 2 Sc; Si to 3 Sc and 1 Si; I to 2 Sc"}}, "at_the_top": {"bonds_to_the_slab_Å": {"C5–Sc(s)": [2.81], "O6–Sc(s)": [2.01], "C7–Sc(s)": [2.44], "C9–Sc(s)": [2.47, 2.78], "O14–Sc(s)": [2.3], "Si15–Si(s)": [2.42], "Si15–Sc(s)": [2.61, 3.0, 3.23], "I16–Sc(s)": [2.86]}, "own_bonds_Å": {"C1–C5": 1.5, "C5–O6": 1.32, "C5–C7": 1.4, "C7–C9": 1.46, "C9–C10": 1.52, "C9–O14": 1.44, "O14–Si15": 1.74}, "bader_charge_e": -2.07, "bader_charges_e": {"C1": 0.02, "C5": 0.6, "O6": -1.22, "C7": -0.22, "C9": 0.15, "C10": -0.01, "O14": -1.34, "Si15": 0.48, "I16": -0.59}, "work_function_eV": {"clean": 2.94, "with_it": 3.62}, "d_band_centre_of_the_bonded_atoms_when_clean_eV": 1.38, "largest_move_of_a_slab_atom_Å": 0.33, "wavenumbers_cm-1": "31i 30 81 91 96 107 129 164 185 191 205 232 240 255 293 307 347 397 412 464 550 576 649 743 799 904 956 986 998 1002 1059 1174 1197 1318 1335 1340 1401 1410 1420 1442 1495 2780 2913 2918 2964 2995 3020 3028", "structure_Å": "C1 0.00 0.00 3.30; H2 0.97 0.44 3.59; H3 -0.53 -0.31 4.22; H4 0.17 -0.91 2.70; C5 -0.86 0.97 2.54; O6 -1.98 0.46 2.04; C7 -0.51 2.32 2.47; H8 0.43 2.60 2.95; C9 -1.36 3.42 2.01; C10 -2.78 3.43 2.56; H11 -2.77 3.63 3.65; H12 -3.25 2.45 2.39; H13 -3.42 4.22 2.11; O14 -0.82 4.74 2.24; Si15 0.68 5.43 1.70; I16 3.13 3.95 3.03; Sc(s) 0.15 2.03 0.14; Sc(s) -2.65 -0.09 0.22; Sc(s) -1.92 5.06 0.26; Si(s) 0.62 4.63 -0.59; Sc(s) 0.92 7.40 0.01; Sc(s) 3.21 4.13 0.18"}}, "notes": ["Whatever has over nine atoms other than H, or touched its own image, is in a wider cell than the rest. Each energy is taken against its own cell's clean slab."], "run_times": ["a search for a fragment's poses with the learned potential PET-MAD (104 atoms): 1,662 s on 16 vCPUs (Intel Xeon).", "a search for a step's saddles with the learned potential PET-MAD (104 atoms): 1,260 s on 16 vCPUs (AMD EPYC).", "rev-vdW-DF2 search for a saddle and its ends in our DFT code, with the learned potential PET-MAD choosing the steps, 2 runs (104 atoms): 667 to 3,072 s each on 16 vCPUs (AMD EPYC, Intel Xeon).", "rev-vdW-DF2 relaxation of a slab in our DFT code (88 atoms): 95 s on 16 vCPUs (Intel Xeon).", "rev-vdW-DF2 single point on a slab in our DFT code, with a search for lower electronic states, 3 runs (88 to 104 atoms): 84 to 311 s each on 16 vCPUs (AMD EPYC, Intel Xeon).", "r²SCAN+rVV10 single point on a slab in our DFT code, with a search for lower electronic states, 2 runs (88 to 104 atoms): 126 to 134 s each on 16 vCPUs (AMD EPYC).", "optB88-vdW single point on a slab in our DFT code, with a search for lower electronic states, 2 runs (88 to 104 atoms): 48 to 49 s each on 16 vCPUs (AMD EPYC, Intel Xeon).", "RPBE single point on a slab in our DFT code, with a search for lower electronic states, 2 runs (88 to 104 atoms): 42 to 59 s each on 16 vCPUs (AMD EPYC, Intel Xeon).", "searches for saddles and their ends with a learned potential, and not DFT (104 atoms): 22 s on one shared H100.", "rev-vdW-DF2 force constants of an adsorbate by finite differences in our DFT code, 3 runs (104 atoms): 554 to 1,224 s each on 16 vCPUs (AMD EPYC, Intel Xeon)."]}